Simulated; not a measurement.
{"formula": "Ti5NiSb3", "space_group": "P6_3/mcm", "property": "dilute substitutional solute", "of": {"solute": "Si"}, "method": {"name": "r²SCAN supercell, relaxed in a fixed cell and corrected for its strain", "program": "dft", "known_error": "In pure non-magnetic metals, plain r²SCAN missed 22 measured heats of solution by 0.13 eV on average and up to 0.5, 32 changes of volume by 0.6 Å³ and up to 3.8, with transition metals' the worst, and 18 bindings with a vacancy by 0.07 eV and up to 0.2, and all three heats at saturation were 0.3 to 0.7 eV too high; no compound was checked; no magnet was checked in this functional."}, "notes": ["One atom of Si took the place of one of Ni or Sb or Ti in an antiferromagnetic supercell of 72 atoms that repeats every 9.8 Å, and the atoms were relaxed in the fixed cell. Each of six unlike sites was calculated.", "An element's sites are numbered in the order in which the structure lists them.", "The values leave out spin–orbit coupling."], "caution": "The crystal's structure or ground state is in some doubt; see the notes after the results.", "values": {"replaces": "Ni", "heat_of_solution_from_its_element_eV": -1.83, "chemical_potential_of_the_replaced_atom_for_that_heat_from_its_element_eV": -0.71, "heat_of_solution_at_saturation_eV": -0.12, "change_of_volume_Å3_per_solute_atom": 1.9}, "structure": {"cell": {"a": 8.149, "c": 5.427}, "sites": [["Ti", "4d", "1/3", "2/3", 0], ["Ti", "6g", 0.259, 0, 0.25], ["Ni", "2b", 0, 0, 0], ["Sb", "6g", 0.6139, 0, 0.25]], "relaxed_in": "r²SCAN", "starting_structure": "a calculated one from the Materials Cloud three-dimensional crystals database, as copied in the data set Massive Atomic Diversity"}, "ground_state": {"method": "r²SCAN", "program": "dft", "energy_above_hull_meV_per_atom": 4, "magnetic_order": "antiferromagnetic", "kind_of_order_is_decided_in_this_method": false}, "notes_on_the_results": {"notes": ["Its heat of solution on Ni is −1.83 eV, counted from Si (space group Fd-3m), so dissolving it gives off heat. That is for the growth of the host that favours the solute most, with a chemical potential, counted from the element at 0 K, of −0.71 eV for Ni, in equilibrium with solid Ti₁₀Sb₇ (structure by analogy), solid Ti₁₀NiSb₅ (structure by analogy) and solid Ti₃Ni₄Sb₄ from OQMD. The heat would be −0.79 eV on Sb, −0.78 eV on Sb, 1.57 eV on Ti2, 1.69 eV on Ti1 and 1.93 eV on Ti2, in the growth that favours each. At saturation the heat on Ni is −0.12 eV, with chemical potentials, counted from the elements at 0 K, of −1.71 eV for Si and −0.71 eV for Ni, in equilibrium with solid Ti₁₀Sb₇ (structure by analogy), solid Ti₁₀NiSb₅ (structure by analogy), solid Ti₃Ni₄Sb₄ from OQMD and solid Ti₅SiSb₂ from the Materials Project. That heat depends on how stable solid Ti₁₀Sb₇, solid Ti₁₀NiSb₅ and solid Ti₃Ni₄Sb₄ really are, for which only a predicted structure was used. With little or no cost even then, it may dissolve far beyond the dilute limit, or form a compound that isn't listed.", "With the Si on Ni, relaxing moves the nearest atoms: 6 Ti by 0.03 Å outwards; 2 Ni by 0.03 Å inwards. The Si stays on the site, and as nearest neighbours has 6 Ti at 2.54 Å and 2 Ni at 2.68 Å. By the cell's stress and the host's bulk modulus, each atom of Si would swell the crystal by 1.9 Å³, or 11% of a mean atom's volume. The Si itself has next to no moment. The cell has a net moment of 0.61 μB.", "On Sb the Si would change the volume by −7.8 Å³, and has 9 Ti at 2.61 to 2.80 Å and 2 Sb at 3.20 Å. On Sb it would change the volume by −7.8 Å³, and has 9 Ti at 2.62 to 2.81 Å and 2 Sb at 3.20 Å. On Ti2 it would change the volume by +9.6 Å³, ends 1.35 Å off the site, and has 2 Ni at 2.12 to 2.18 Å. On Ti1 it would change the volume by +2.7 Å³, and has 2 Ti at 2.51 Å and 6 Sb at 2.94 to 2.96 Å.", "No site between the atoms was calculated. Each cell was relaxed again after the Si had been pushed 0.3 Å off its place, so that no symmetry could hold it. That lowered the cell's energy by 0.32 eV for the lone Si on Ti2, and the results above are for that form. A lower form may still have been missed. Zero-point motion and the entropy of vibrations are left out.", "The remaining notes are on the crystal's structure and ground state.", "The magnetic order is undecided, since the lowest states are too close to rank with confidence. DFT often gives a metal weak moments that the real one lacks, so this one's may not be real."]}, "run_times": {"this_property": ["Choice of a supercell: 3 s on 16 vCPUs (AMD EPYC).", "r²SCAN single point, 10 runs (spin-polarised): from 74 s (36 atoms, 240 k-points) to 12 min (72 atoms, 120 k-points) on 16 vCPUs (AMD EPYC), summing to 64 min.", "r²SCAN relaxation in a fixed cell, 19 runs (72 atoms, 16 k-points, spin-polarised): from 56 s (3 steps) to 5.6 min (15 steps) on 16 vCPUs (AMD EPYC), summing to 68 min.", "Together these used 35 vCPU-hours.", "Its runs, timed or not, include those on the perfect crystal, but not any shared ones behind its elements' energies and its competing phases."]}}